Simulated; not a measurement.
{"formula": "SrAgSn", "space_group": "Imm2", "property": "optical response and colour of a metal", "method": {"name": "r²SCAN", "program": "dft", "known_error": "In our tests on 21 metals, its reflectance near 633 nm missed the measured one by 4 percentage points in the median, but by 19 to 28 in copper, TiN and AuAl₂, and in an earlier test by 38 in VN."}, "notes": ["The spectrum is that of independent particles, without local fields or spin–orbit coupling. The free electrons' damping isn't calculated, but taken as 0.1 eV. The transitions between bands are smeared by 0.1 eV, and their lifetimes, which would smooth peaks and dips, are left out.", "A reflectance is a flat surface's at normal incidence, and the colour is that of its mirror reflection in daylight. They and ε are means over polarisations. The film is free-standing and has that mean ε, and the sunlight is AM1.5G. The sphere is far smaller than the wavelength, and a value for a range is a mean over photon energy.", "r²SCAN puts the filled d bands of Ag too high, so any transitions from them begin too low, in a true metal by some tenths of an eV.", "The lowest plasmon is taken as the first energy at which ε₁ rises through zero with an ε₂ under 2, or under 5 if that zero is sharp. The strongest peak of energy loss can lie far higher."], "structure": {"cell": {"a": 4.948, "b": 7.751, "c": 8.528}, "sites": [["Sr", "2a", 0, 0, 0], ["Sr", "2b", 0, 0.5, 0.0639], ["Ag", "4d", 0, 0.2208, 0.3673], ["Sn", "4d", 0, 0.299, 0.6993]], "relaxed_in": "r²SCAN", "starting_structure": "a guess, made by putting other elements into another crystal's structure, and relaxing or resizing it with learned potentials"}, "values": {"unscreened_plasma_energy_of_free_electrons_eV": 2.77, "least_unscreened_plasma_energy_over_polarisations_eV": 2.43, "polarisation_of_plasmon_and_onset": "along b", "lowest_plasmon_eV": 7.57, "interband_onset_eV": null, "reflectance_percent": {"450 nm": 54, "550 nm": 56, "633 nm": 53, "650 nm": 53}, "permittivity_at_633_nm": {"ε1": 9.3, "ε2": 23}, "interband_ε2": {"0.5 eV": 15, "0.75 eV": 5.0, "1 eV": 5.2, "1.25 eV": 9.5, "1.5 eV": 11, "2 eV": 23, "3 eV": 12, "5 eV": 4.2}, "colour_CIELAB": {"L*": 79, "a*": -3, "b*": 1, "C*": 3}, "sunlight_absorbed_by_an_opaque_piece_percent": 52, "daylight_through_a_10_nm_film_percent": 18, "width_of_hyperbolic_range_eV": 0.0, "absorption_of_a_small_sphere_in_water_um2_per_um3": {"400 to 700 nm": 14, "700 to 1350 nm": 2.8}, "mean_interband_ε2_from_800_to_2500_nm": 8.2}, "ground_state": {"method": "r²SCAN", "program": "dft", "energy_above_hull_meV_per_atom": 0, "magnetic_order": "none"}, "notes_on_the_results": {"notes": ["The free electrons' plasma energy is 2.77 eV (2.6 along a, 3.2 along b and 2.4 along c). The plasmon is given for light polarised along b, where the crystal conducts best. That polarisation's ε₁ first rises through zero at 0.72 eV, but with an ε₂ of 4.8 that is too damped to count as a plasmon. With such a loss a zero counts only if its width is under a fifth of its energy, and this one's width is 0.16 eV, which depends on the assumed damping. The lowest zero that is sharp, or has little loss, is the plasmon at 7.57 eV. By axis, the lowest plasmons are: none under 8 eV (a zero at 0.75 eV is too damped) along a, 7.57 eV (a zero at 0.72 eV is too damped) along b and none under 8 eV (a zero at 0.73 eV is too damped) along c.", "Up to 8 eV, the mean ε₂ of the transitions between bands has a local peak of 26 at 2.2 eV. For light polarised along b, the ε₂ of the transitions between bands is already over 1 at 0.3 eV, the lowest energy that is looked at, so no onset is given. A clear window, in which it stays under 1 just above the plasmon, is looked for only where the plasmon lies under 5 eV.", "At 633 nm, by axis, ε is 10 + 22i along a, −1.3 + 29i along b and 19 + 19i along c. Depending on the polarisation, it reflects 51% along a, 60% along b and 49% along c, a contrast of 11 points.", "Between 0.5 and 5 eV, a small sphere of it in water absorbs with its most prominent peak at 0.70 eV, where its cross-section for each volume is 8.8 μm² per μm³ and ε is −1.3 + 5.0i for the polarisation that absorbs most. By 5 eV that cross-section has risen further, to 123. The sphere's plasmon needs ε₁ near −3.5 and a small ε₂.", "From 1.92 eV to 2.40 eV, ε₁ is negative for one polarisation and positive for another, and that is the widest of several such stretches. But to count as hyperbolic it has to be larger in size than ε₂ in both, and no such range is 0.05 eV wide. Within that stretch it comes nearest at 2.20 eV, where ε is 8.5 + 24i along a, −2.9 + 19i along b and 11 + 35i along c.", "The remaining notes are on the crystal's structure and ground state.", "An estimate puts this formula's other structure higher. It rests on a stored DFT result in the DFT code's r²SCAN+rVV10, shifted by a fit to the scale of the DFT code's r²SCAN. Only the shift depends on a structure that a learned potential relaxed."]}, "run_times": {"this_property": ["r²SCAN single point with independent-particle optics (6 atoms, 360 k-points, 100 bands, k·p interpolation between the k-points): 94 s on 4 vCPUs (AMD EPYC)."]}}